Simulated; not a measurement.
{"formula": "Cr3Ni6Rh2", "space_group": "P-1", "property": "relaxed structure and formation energy", "method": {"name": "r²SCAN", "program": "dft", "known_error": "On magnetic metals in our tests, it missed measured formation enthalpies by 0.08 eV per atom and volumes by 2% on average. Its competing phases and elements may have used any of our builds. Put on one zero, their energies agreed within 0.13 meV per atom in nine of ten, but about one magnetic run in fifty ended in another state."}, "notes": ["A learned potential took the relaxation's first steps, and DFT finished it. No distortion of lower symmetry was looked for, except any that an order of spins or orbitals brings, so the crystal may be unstable against one.", "The hull is built from a list of measured and predicted phases of these elements, in the same method. Most of those were relaxed by a learned potential and then loosely by DFT, which in a few left the potential's cell as it was.", "In our tests the cohesive energies of 22 transition metals missed by 0.4 eV per atom on average, and a compound carries its elements' errors in proportion.", "The states at the Fermi level are averaged over about 0.1 eV.", "A label such as Cr1 counts that element's sites, in the structure's order.", "The formation energy is relative to antiferromagnetic bcc Cr, ferromagnetic fcc Ni and fcc Rh.", "Our list of phases has no other structure of this formula, so none was compared.", "r²SCAN puts the magnetic metals Cr, Fe and Co too low in energy beside many of their compounds, so one that has been made can seem unstable, most of all where that element is among its competing phases. In our tests, the formation energies of CoSb, Co₂P, Zr₂Co, HfCo₂, FeGe, FeSi and Cr₃Si lay about 0.1 to 0.2 eV per atom above measured ones, but those of Pt's alloys with Cr or Fe (CrPt₃, FePt, FePt₃ and Fe₃Pt) lay about as far below.", "r²SCAN can give a metal moments that are too large, or that the real one lacks, and can choose the wrong order."], "values": {"formation_energy_eV_per_atom": 0.017, "energy_above_hull_meV_per_atom": 71, "cohesive_energy_eV_per_atom": 4.46, "band_gap_eV": 0.0, "states_at_fermi_level_per_eV_per_atom": 1.04, "unenhanced_sommerfeld_coefficient_mJ_per_K2_per_mol_of_atoms": 2.45, "density_g_per_cm3": 9.17, "volume_Å3_per_atom": 11.76, "magnetic_order": "antiferromagnetic", "kind_of_order_is_decided_in_this_method": true, "net_moment_μB_per_formula_unit": 0.0, "dimensions_of_bonding": 3, "is_polar": false, "nearest_neighbours_Å": {"Cr–Ni": 2.47, "Ni–Ni": 2.5, "Ni–Rh": 2.51}, "neighbours": {"Cr1": "8 Ni (2 at 2.52, 2 at 2.54 and 4 at 2.56 Å), 2 Rh at 2.54 Å and 2 Cr at 2.60 Å [cuboctahedron]", "Cr2": "8 Ni at 2.47 to 2.62 Å, 2 Cr at 2.55 and 2.60 Å and 2 Rh at 2.57 and 2.59 Å [cuboctahedron]", "Ni1": "3 Cr (1 at 2.47 and 2 at 2.56 Å), 6 Ni at 2.52 to 2.58 Å and 3 Rh (1 at 2.54 and 2 at 2.58 Å) [cuboctahedron]", "Ni2": "6 Ni at 2.50 to 2.59 Å, 2 Rh at 2.51 and 2.57 Å and 4 Cr (1 at 2.52, 2 at 2.54 and 1 at 2.56 Å) [cuboctahedron]", "Ni3": "5 Cr at 2.49 to 2.62 Å, 5 Ni at 2.50 to 2.58 Å and 2 Rh at 2.57 and 2.61 Å [cuboctahedron]", "Rh": "7 Ni at 2.51 to 2.61 Å, 3 Cr (1 at 2.54, 1 at 2.57 and 1 at 2.59 Å) and 2 Rh at 2.55 and 2.60 Å [cuboctahedron]"}, "lowest_mixture_of_other_formulas": [{"formula": "Ni", "share_of_atoms": 0.545}, {"formula": "CrRh", "space_group": "P4/mmm", "share_of_atoms": 0.364, "formation_energy_eV_per_atom": -0.15, "structure_is_by_analogy": true}, {"formula": "Cr", "share_of_atoms": 0.091}], "energy_above_that_mixture_meV_per_atom": 71}, "structure": {"cell": {"a": 4.44, "b": 5.677, "c": 5.708, "alpha": 107.51, "beta": 97.26, "gamma": 104.91}, "sites": [["Cr", "1a", 0, 0, 0], ["Cr", "2i", 0.0977, 0.3732, 0.8168], ["Ni", "2i", 0.1826, 0.7239, 0.6368], ["Ni", "2i", 0.3586, 0.4506, 0.2704], ["Ni", "2i", 0.4562, 0.8156, 0.0834], ["Rh", "2i", 0.2757, 0.0916, 0.4507]], "relaxed_in": "r²SCAN", "before_relaxation": {"source": "a calculated one from the Alexandria database", "space_group": "P-1", "cell": {"a": 4.454, "b": 5.654, "c": 5.709, "alpha": 107.21, "beta": 97.14, "gamma": 104.92}, "sites": [["Cr", "1a", 0, 0, 0], ["Cr", "2i", 0.0964, 0.3671, 0.8181], ["Ni", "2i", 0.1808, 0.7193, 0.6387], ["Ni", "2i", 0.3527, 0.4529, 0.2603], ["Ni", "2i", 0.4517, 0.8111, 0.0791], ["Rh", "2i", 0.2714, 0.0921, 0.4494]]}}, "run_times": {"relaxation_and_ground_state": ["The learned potential PET-OMat, first guess at the structure, which DFT may not use (11 atoms): 7 s on 4 vCPUs (Intel Xeon).", "r²SCAN single point (11 atoms, 80 k-points, spin-polarised): 20 s on 4 vCPUs (AMD EPYC).", "r²SCAN single point, 25 runs: from 6 s (11 atoms, 378 k-points, light settings) to 89 s (22 atoms, 192 k-points, spin-polarised, light settings) on 16 vCPUs, summing to 18 min.", "r²SCAN relaxation, 3 runs (spin-polarised): from 48 s (22 atoms, 150 k-points, 6 steps) to 66 s (22 atoms, 160 k-points, 6 steps) on 16 vCPUs (AMD EPYC), summing to 3.0 min.", "r²SCAN single point with band energies, 2 runs (22 atoms, 378 k-points, bands at 227 k-points, spin-polarised): 1.8 to 2.1 min each on 16 vCPUs (AMD EPYC).", "Together these used 6.6 vCPU-hours."]}}